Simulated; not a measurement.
{"formula": "PdSi", "space_group": "Pnma", "property": "vacancy", "of": {"defect": "Pd vacancy", "charge": 0}, "method": {"name": "r²SCAN supercell, relaxed in a fixed cell", "program": "dft", "known_error": "In 25 pure metals the vacancy's energy was 0.3 eV from the measured one on average and up to 1.1 eV off; no alloy or metallic compound was checked, and of magnetic compounds only two oxides, whose O vacancies were 0.3 and 0.9 eV too high."}, "notes": ["It is in a supercell of 64 atoms that repeats every 10.8 Å.", "In the compound the chemical potential of Pd is at most its element's, and wherever it is lower, the vacancy costs less by as much."], "values": {"formation_energy_with_its_atom_put_in_its_element_eV": 2.17, "the_same_with_no_atom_moved_eV": 2.63, "element_as": "fcc Pd (space group Fm-3m, ferromagnetic in r²SCAN, unlike the real metal; the moments lower it by about 10 meV per atom)", "change_of_net_moment_muB": 0.0}, "structure": {"cell": {"a": 5.582, "b": 3.451, "c": 6.132}, "sites": [["Pd", "4c", 0.0029, 0.25, 0.1912], ["Si", "4c", 0.1761, 0.25, 0.5723]], "relaxed_in": "r²SCAN", "starting_structure": "a measured one from the Crystallography Open Database"}, "ground_state": {"method": "r²SCAN", "program": "dft", "energy_above_hull_meV_per_atom": 2, "magnetic_order": "none"}, "notes_on_the_results": {"notes": ["Relaxing moves the nearest atoms: 6 Si by 0.02 to 0.30 Å inwards; 4 Pd by 0.02 Å inwards on average.", "A learned potential (PET-OMat) gave DFT its first guess, and found no other low minimum by pushing the atoms around this vacancy. From the undistorted crystal, DFT reached the same energy."]}, "run_times": {"this_property": ["The learned potential PET-OMat, relaxations of a supercell with a vacancy (63 atoms, 1 defect position): 32 s on 16 vCPUs (AMD EPYC).", "r²SCAN relaxation in a fixed cell, 3 runs (16 k-points): from 36 s (64 atoms, 4 steps) to 56 s (63 atoms, 6 steps) on 16 vCPUs (AMD EPYC), summing to 2.4 min.", "r²SCAN single point, 7 runs: from 10 s (8 atoms, 1,536 k-points) to 7.2 min (63 atoms, 192 k-points) on 16 vCPUs, summing to 12 min.", "r²SCAN single point (8 atoms, 128 k-points): 4 s on 4 vCPUs (AMD EPYC).", "Together these used 4.0 vCPU-hours.", "Its runs, timed or not, include those on the perfect crystal, but not any shared ones behind its element's energy."]}}